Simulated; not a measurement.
{"subject": "A step of wet etching: the Si–O bond of SiF₃–OSiH₃, attacked in water by HF, with no further water molecules", "context": "The cluster is a free molecule that stands for one site of SiO₂, with no lattice to hold it. The etchant is met in dilute HF. Clusters and etchants are crossed systematically, so this needn't be a workable etch, and one step's rate isn't a film's etch rate.", "cluster_smiles": "F[Si:1](F)(F)[O:2][SiH3]", "etchant_smiles": "[FH:3]", "numbered_atoms": "1 is the centre, 2 leaves it, and 3 or an atom like it attacks. Protons on N, O, S and halogens are free to move, so the names are of the starting forms.", "total_charge": 0, "method": {"search": "A learned potential (OrbMol-v2), with a correction for the solvent that we fitted to DFT, searched at random for the complexes, intermediates and saddles, with protons passing directly or by way of the other molecules. It kept only paths on which the named etchant breaks the named bond, though a water may bind the centre too, and which leave the cluster's other bonds whole. So an attack by another of the molecules, on another bond or on a capping group may be faster. Most of that search ran on a quicker network that we taught to copy the potential, which then refined the lowest. All structures are closed shells, so no path by way of radicals, or of the solid's own electrons and holes, was searched.", "structures_and_vibrations": "B3LYP-D4 in PySCF, in a C-PCM continuum of water with SMD's radii (but at least 2 Å for metals), then converged the lowest candidates, followed each saddle downhill to both its ends by relaxations in short steps, and gave the vibrations, by differences of its forces. Its basis is def2-SVP on H to F, and def2-TZVP on heavier atoms without the main groups' f functions, with diffuse functions on N, chalcogens and halogens. Every structure, vibration and energy here is from DFT or beyond. ", "energies": "Final energies are single points by PySCF, in the def2-TZVPD basis with density fitting, in SMD's continuum of water at 25 °C, with SMD18's radii for Br and I and at least 2 Å for each metal. Elements past Kr have def2's scalar-relativistic core potentials, and there is no other relativity, no spin–orbit coupling and no counterpoise correction. The second continuum is C-PCM, with 1.2 times the van der Waals radii (1.32 Å for H, and at least 2.4 Å for metals) and no surface tensions. The values in a vacuum are on the same structures. There most ions with two or more negative charges don't bind their last electrons, which only the basis holds in. CCSD(T) is a composite estimate of its basis limit in a vacuum, with ωB97M-V's solvation energy added: Hartree–Fock in quadruple zeta, MP2's correlation extrapolated from triple and quadruple zeta (both by PySCF), and Psi4's DLPNO-CCSD(T) less its local MP2 in triple zeta, with its normal cut-offs, but for a tight one on pairs and looser ones on triples. The bases are jun-cc-pV(n+d)Z for H, B to F and Al to Cl, cc-pwCVnZ for the d block, and aug-cc-pwCVnZ less its highest diffuse shell for the heavier p block, with core potentials from Cu on. The d block's outer cores and the heavier p block's d shells are correlated, and other cores are frozen. On 14 small reactions of ours, the local approximation was 0.014 eV (0.6% of their mean size) from canonical CCSD(T) on average, and at most 0.04 eV (3%), and bound every complex a little too weakly.", "charges_and_bond_orders": "Charges, Wiberg's bond orders (both in intrinsic atomic orbitals) and frontier levels are ωB97M-V's in SMD. Atoms are numbered by their lines in that point's own structure, and angles are in degrees.", "free_energies": "A free energy adds to each method's energy the zero-point and thermal terms of a rigid rotor and harmonic oscillator, with Grimme's free-rotor entropy for soft modes, at 1 mol/L. Each state is the lowest arrangement that was found for it, with no symmetry number or entropy of conformers, so values are for one bond. Changes of conformer and of hydrogen bonds, the moves of protons away from an intermediate's centre or within the reactants' and products' complexes, and a metal's uptake of water are all taken to be fast.", "barriers_and_rates": "The barrier is the largest rise in free energy along the path, from the separate reactants, their complex, or any intermediate that is reached before that rise's top. B3LYP-D4, with estimated thermal terms, judges which minima off the path are so reached. But where such a minimum seemed deep enough to raise the barrier, and its way in lay within about 30 kJ/mol of that top, ωB97M-V at 25 °C settles it for all methods. Every method's barrier is along the path that is lowest by ωB97M-V, which needn't be its own lowest. Rates are Eyring's, with no tunnelling or recrossing. The continuum is that of pure water at 25 °C at every temperature, which is a rough stand-in for a hot or concentrated bath, and its own entropy is counted in the energy. Bringing molecules together costs a gas's entropy here, so a barrier from the separate reactants probably grows too fast with temperature, by roughly 15 kJ/mol in 100 K, and these rates give no reliable activation energy."}, "known_errors": "These calculations missed their check against measurements, in every method. On 31 measured rates of molecules in water, ωB97M-V's barriers are 13 kJ/mol (17%) off on average, which is over a hundredfold in rate. It orders 49 of 53 clearly different pairs of molecules' rates rightly, but its differences are about as far off as the measured ones are large. Against 19 etch rates of Si, Ge and their compounds, each taken as one site's barrier, it's 27 kJ/mol (30%) off, and orders only 16 of 21 clear pairs rightly, so it doesn't predict selectivities. Its 22 activation energies are 30 kJ/mol (51%) too low on average. No molecule tested an oxidation, fluoride's attack on Si, or any bond of Si or Ge but Si–O, and nothing tested HfO₂, ZrO₂, a low-k film or any III–V compound but AlN. For Si–O bonds, ωB97M-V's barriers are 13 kJ/mol (19%) too high on average for four methylsiloxanes with H₃O⁺ and OH⁻, but 30 (30%) too low against six etch rates of silica. In our own tests, three new searches in place of the one, with an earlier and less thorough way of following them up, moved 102 barriers by 4 kJ/mol (6%) on average, 13 of them by over 10, and by at most 26. Converging and vibrating the structures again in a triple-zeta basis on every atom moved 21 smaller cases' barriers by 1.2 kJ/mol (1.4%) on average, and by at most 4. The forces leave out the grid's response. Adding it, on a finer grid, moved 34 structures' free energies by 0.3 kJ/mol on average (0.4% of a typical barrier), and by at most 3.", "separate_reactants": {"about": "The zero of every level is the cluster alone at 1 mol/L, and the etchant together with its waters at 1 mol/L, each in the continuum.", "cluster": {"centre": "Si2", "centre's_charge": 2.16, "centre's_neighbours": [{"atoms": "Si2–O5", "group": "O(Si), which leaves", "length_ang": 1.569, "bond_order": 0.81, "charge": -1.02, "hydrogen_bonds_accepted": 0}, {"atoms": "Si2–F1", "group": "F", "length_ang": 1.585, "bond_order": 0.66, "charge": -0.57, "hydrogen_bonds_accepted": 0, "angle_from_the_leaving_atom": 112}, {"atoms": "Si2–F3", "group": "F", "length_ang": 1.586, "bond_order": 0.66, "charge": -0.57, "hydrogen_bonds_accepted": 0, "angle_from_the_leaving_atom": 112}, {"atoms": "Si2–F4", "group": "F", "length_ang": 1.586, "bond_order": 0.66, "charge": -0.57, "hydrogen_bonds_accepted": 0, "angle_from_the_leaving_atom": 112}], "highest_filled_eV": -11.712, "lowest_empty_eV": 0.612}, "etchant_with_its_waters": {"molecules": "HF", "highest_filled_eV": -14.328}}, "mechanism": "associative: the centre takes a new group, and the bond breaks afterwards", "lowest_path_found": [{"point": "the reactants' complex", "molecules": "Si₂H₃OF₃ + HF", "free_energy_at_25_C_kJ_per_mol": {"ωB97M-V": 13.9, "PBE0-D3(BJ)": 16.2, "r²SCAN-D4": 12.2, "LC-ωPBE-D3(BJ)": 17.2, "CCSD(T)": 15.4, "ωB97M-V in C-PCM": 16.7}, "energy_without_thermal_terms_by_ωB97M-V_kJ_per_mol": -13.7, "centre": "Si2", "centre's_charge": 2.14, "centre's_neighbours": [{"atoms": "Si2–O5", "group": "O(Si), which leaves", "length_ang": 1.575, "bond_order": 0.81, "charge": -1.02, "hydrogen_bonds_accepted": 0}, {"atoms": "Si2–F1", "group": "F", "length_ang": 1.585, "bond_order": 0.66, "charge": -0.57, "hydrogen_bonds_accepted": 0, "angle_from_the_leaving_atom": 113}, {"atoms": "Si2–F3", "group": "F", "length_ang": 1.585, "bond_order": 0.66, "charge": -0.57, "hydrogen_bonds_accepted": 0, "angle_from_the_leaving_atom": 113}, {"atoms": "Si2–F4", "group": "F", "length_ang": 1.588, "bond_order": 0.66, "charge": -0.57, "hydrogen_bonds_accepted": 0, "angle_from_the_leaving_atom": 110}]}, {"point": "saddle 1", "what": "Between the two ends of its descents, Si2–F7 forms and H11 moves from F7 to O5.", "unstable_mode_per_cm": "1090i", "that_mode_mostly_changes": ["F7–H11", "O5–H11"], "free_energy_at_25_C_kJ_per_mol": {"ωB97M-V": 102.0, "PBE0-D3(BJ)": 101.4, "r²SCAN-D4": 92.6, "LC-ωPBE-D3(BJ)": 102.2, "CCSD(T)": 114.6, "ωB97M-V in C-PCM": 105.7}, "energy_without_thermal_terms_by_ωB97M-V_kJ_per_mol": 69.1, "centre": "Si2", "centre's_charge": 2.11, "centre's_neighbours": [{"atoms": "Si2–O5", "group": "OH(Si), which leaves", "length_ang": 1.688, "bond_order": 0.6, "charge": -0.91, "hydrogen_bonds_accepted": 0}, {"atoms": "Si2–F1", "group": "F", "length_ang": 1.59, "bond_order": 0.66, "charge": -0.56, "hydrogen_bonds_accepted": 0, "angle_from_the_leaving_atom": 119}, {"atoms": "Si2–F3", "group": "F", "length_ang": 1.59, "bond_order": 0.66, "charge": -0.56, "hydrogen_bonds_accepted": 0, "angle_from_the_leaving_atom": 120}, {"atoms": "Si2–F4", "group": "F", "length_ang": 1.618, "bond_order": 0.6, "charge": -0.59, "hydrogen_bonds_accepted": 0, "angle_from_the_leaving_atom": 96}, {"atoms": "Si2–F7", "group": "F", "length_ang": 1.97, "bond_order": 0.3, "charge": -0.55, "hydrogen_bonds_accepted": 0, "angle_from_the_leaving_atom": 72}], "other_changing_bonds": [{"atoms": "O5–H11", "length_ang": 1.197, "bond_order": 0.41}, {"atoms": "F7–H11", "length_ang": 1.196, "bond_order": 0.35}]}, {"point": "intermediate 1", "what": "an adduct", "molecules": "Si₂H₄OF₄", "free_energy_at_25_C_kJ_per_mol": {"ωB97M-V": 16.3, "PBE0-D3(BJ)": 21.1, "r²SCAN-D4": 13.3, "LC-ωPBE-D3(BJ)": 20.0, "CCSD(T)": 22.9, "ωB97M-V in C-PCM": 22.0}, "energy_without_thermal_terms_by_ωB97M-V_kJ_per_mol": -28.5, "centre": "Si2", "centre's_charge": 2.11, "centre's_neighbours": [{"atoms": "Si2–O5", "group": "OH(Si), which leaves", "length_ang": 1.937, "bond_order": 0.37, "charge": -0.81, "hydrogen_bonds_accepted": 0}, {"atoms": "Si2–F1", "group": "F", "length_ang": 1.612, "bond_order": 0.61, "charge": -0.57, "hydrogen_bonds_accepted": 0, "angle_from_the_leaving_atom": 83}, {"atoms": "Si2–F3", "group": "F", "length_ang": 1.604, "bond_order": 0.63, "charge": -0.58, "hydrogen_bonds_accepted": 0, "angle_from_the_leaving_atom": 86}, {"atoms": "Si2–F4", "group": "F", "length_ang": 1.635, "bond_order": 0.6, "charge": -0.61, "hydrogen_bonds_accepted": 0, "angle_from_the_leaving_atom": 177}, {"atoms": "Si2–F7", "group": "F", "length_ang": 1.604, "bond_order": 0.63, "charge": -0.58, "hydrogen_bonds_accepted": 0, "angle_from_the_leaving_atom": 86}]}, {"point": "held point 1", "what": "No lower saddle was found for this part, in which Si2–O5 breaks. In its place this is the structure relaxed with Si2–O5 held apart, from which DFT falls to the bonded side when it's let go.", "force_left_on_that_bond_eV_per_ang": 0.1, "free_energy_at_25_C_kJ_per_mol": {"ωB97M-V": 17.8, "PBE0-D3(BJ)": 19.4, "r²SCAN-D4": 12.0, "LC-ωPBE-D3(BJ)": 22.6, "CCSD(T)": 19.0, "ωB97M-V in C-PCM": 21.6}, "energy_without_thermal_terms_by_ωB97M-V_kJ_per_mol": -16.7, "note": "By ωB97M-V, with the thermal terms, it lies under a neighbouring minimum, and so is no barrier from that side.", "centre": "Si2", "centre's_charge": 2.21, "centre's_neighbours": [{"atoms": "Si2–O5", "group": "OH(Si), which leaves", "length_ang": 3.367, "bond_order": 0, "charge": -0.91, "hydrogen_bonds_accepted": 0}, {"atoms": "Si2–F1", "group": "F", "length_ang": 1.574, "bond_order": 0.68, "charge": -0.56, "hydrogen_bonds_accepted": 0, "angle_from_the_leaving_atom": 179}, {"atoms": "Si2–F3", "group": "F", "length_ang": 1.572, "bond_order": 0.68, "charge": -0.55, "hydrogen_bonds_accepted": 0, "angle_from_the_leaving_atom": 71}, {"atoms": "Si2–F4", "group": "F", "length_ang": 1.571, "bond_order": 0.68, "charge": -0.56, "hydrogen_bonds_accepted": 0, "angle_from_the_leaving_atom": 72}, {"atoms": "Si2–F7", "group": "F", "length_ang": 1.571, "bond_order": 0.68, "charge": -0.56, "hydrogen_bonds_accepted": 0, "angle_from_the_leaving_atom": 72}]}, {"point": "the products' complex", "molecules": "SiF₄ + SiH₄O", "free_energy_at_25_C_kJ_per_mol": {"ωB97M-V": 18.2, "PBE0-D3(BJ)": 19.4, "r²SCAN-D4": 12.6, "LC-ωPBE-D3(BJ)": 22.6, "CCSD(T)": 19.5, "ωB97M-V in C-PCM": 23.9}, "energy_without_thermal_terms_by_ωB97M-V_kJ_per_mol": -14.2, "centre": "Si2", "centre's_charge": 2.22, "centre's_neighbours": [{"atoms": "Si2–O5", "group": "OH(Si), which leaves", "length_ang": 3.898, "bond_order": 0, "charge": -0.92, "hydrogen_bonds_accepted": 0}, {"atoms": "Si2–F1", "group": "F", "length_ang": 1.572, "bond_order": 0.69, "charge": -0.56, "hydrogen_bonds_accepted": 0}, {"atoms": "Si2–F3", "group": "F", "length_ang": 1.571, "bond_order": 0.68, "charge": -0.55, "hydrogen_bonds_accepted": 0}, {"atoms": "Si2–F4", "group": "F", "length_ang": 1.571, "bond_order": 0.68, "charge": -0.56, "hydrogen_bonds_accepted": 0}, {"atoms": "Si2–F7", "group": "F", "length_ang": 1.571, "bond_order": 0.68, "charge": -0.55, "hydrogen_bonds_accepted": 0}]}], "barrier": {"at_25_C_kJ_per_mol": {"ωB97M-V": 102.0, "PBE0-D3(BJ)": 101.4, "r²SCAN-D4": 92.6, "LC-ωPBE-D3(BJ)": 102.2, "CCSD(T)": 114.6, "ωB97M-V in C-PCM": 105.7}, "range_over_the_methods_kJ_per_mol": 22.0, "that_range_as_percent_of_ωB97M-V's_barrier": 22, "by_ωB97M-V_it_runs": "from the separate reactants to saddle 1", "its_parts_by_ωB97M-V_kJ_per_mol": {"energy_in_a_vacuum": 73.0, "the_continuum": -3.9, "zero_point_energy": 0.2, "thermal_enthalpy": -3.7, "minus_T_times_entropy": 36.5}, "the_same_rise_by_the_structures'_B3LYP-D4_kJ_per_mol": 111.4}, "rates": [{"celsius": 25, "barrier_by_ωB97M-V_kJ_per_mol": 102.0, "log10_of_the_rate_per_second_with_1_mol_per_L_of_etchant": {"ωB97M-V": -5.1, "PBE0-D3(BJ)": -5.0, "r²SCAN-D4": -3.4, "LC-ωPBE-D3(BJ)": -5.1, "CCSD(T)": -7.3, "ωB97M-V in C-PCM": -5.7}, "log10_of_the_dilute_rate_constant_from_the_separate_reactants_by_ωB97M-V_L_per_mol_s": -5.1}, {"celsius": 80, "barrier_by_ωB97M-V_kJ_per_mol": 108.6, "log10_of_the_rate_per_second_with_1_mol_per_L_of_etchant": {"ωB97M-V": -3.2, "PBE0-D3(BJ)": -3.1, "r²SCAN-D4": -1.8, "LC-ωPBE-D3(BJ)": -3.2, "CCSD(T)": -5.0, "ωB97M-V in C-PCM": -3.7}}], "net_reaction": {"about": "That bond's reaction with the neutral reagent, between separate molecules in the continuum with no explicit water, each at 1 mol/L but for water, which is pure. Against eight measured equilibria, ωB97M-V's net reactions are 28 kJ/mol (109%) too favourable for the four in which HF replaces a borate's OH, and 6 (47%) off on average for the rest. Against the NBS tables (Wagman et al., J. Phys. Chem. Ref. Data 11, Suppl. 2, 1982), ωB97M-V in SMD hydrates a lone HF 14 kJ/mol (43%) too weakly, and a water 4 kJ/mol (16%) too strongly, which by itself makes the side with HF too high.", "smiles": "F + F[Si](F)(F)O[SiH3] >> F[Si](F)(F)F + O[SiH3]", "free_energy_at_25_C_kJ_per_mol": {"ωB97M-V": -10.3, "PBE0-D3(BJ)": -9.0, "r²SCAN-D4": -14.7, "LC-ωPBE-D3(BJ)": -5.9, "CCSD(T)": -10.4, "ωB97M-V in C-PCM": -7.1}, "energy_without_thermal_terms_by_ωB97M-V_kJ_per_mol": -5.2}, "starts_in_the_search": 20683, "series": ["Si–OSiH₃, with OH or F on the centre, in which what changes is the number of F groups on the centre", "Si–OSiH₃, with F or OSiH₃ on the centre, in which what changes is the number of OSiH₃ groups on the centre", "SiF₃ bound to another Si through O, in which what changes is the group that leaves", "Si–OSiH₃, with F or CH₃ on the centre, in which what changes is the number of CH₃ groups on the centre", "SiF₃ bound to SiH₃ through a bridge, in which what changes is the bridge", "SiF₃–OSiH₃ with each etchant"], "structures_ang": {"the separate cluster": ["F -0.840 -1.371 2.127", "Si -1.008 -0.107 1.184", "F -0.867 1.173 2.108", "F -2.503 -0.129 0.655", "O 0.038 -0.112 0.014", "Si 1.081 0.096 -1.262", "H 1.416 1.532 -1.351", "H 0.395 -0.367 -2.486", "H 2.287 -0.714 -0.989"], "the reactants' complex": ["F 1.637 0.579 -1.700", "Si 0.087 0.265 -1.592", "F -0.121 -1.258 -1.982", "F -0.611 1.106 -2.743", "O -0.532 0.644 -0.195", "Si -0.736 0.612 1.457", "F 1.524 -1.465 0.495", "H -1.793 1.598 1.766", "H -1.155 -0.746 1.858", "H 0.538 0.994 2.101", "H 1.162 -2.328 0.535"], "saddle 1": ["F 0.294 -2.158 -1.433", "Si 0.820 -0.798 -0.800", "F 2.189 -0.258 -1.401", "F 1.372 -1.371 0.609", "O -0.287 0.293 -0.139", "Si -0.837 0.802 1.411", "F -0.086 0.133 -2.280", "H -1.400 -0.388 2.074", "H 0.336 1.340 2.122", "H -1.850 1.828 1.109", "H -0.552 0.577 -1.272"], "intermediate 1": ["F 1.603 0.452 -0.190", "Si 1.060 -1.058 -0.335", "F 0.384 -1.560 -1.701", "F 2.536 -1.680 -0.664", "O -0.647 -0.230 0.057", "Si -1.007 1.428 0.388", "F 0.808 -1.960 0.967", "H -0.250 1.813 1.592", "H -2.464 1.431 0.613", "H -0.619 2.211 -0.798", "H -1.404 -0.847 0.071"], "held point 1": ["F 0.053 2.477 -2.732", "Si -0.221 1.548 -1.493", "F 0.430 0.142 -1.761", "F 0.419 2.204 -0.217", "O -0.791 -0.470 1.141", "Si 0.407 -1.623 1.150", "F -1.775 1.403 -1.309", "H 0.074 -2.544 0.042", "H 1.740 -1.010 0.928", "H 0.424 -2.357 2.440", "H -0.759 0.231 1.811"], "the products' complex": ["F -1.338 -1.452 3.065", "Si -0.525 -0.664 1.973", "F -1.499 0.293 1.197", "F 0.597 0.181 2.677", "O -0.469 -0.310 -1.908", "Si 0.590 0.931 -1.601", "F 0.129 -1.690 0.980", "H 1.096 0.869 -0.205", "H -0.189 2.172 -1.797", "H 1.751 0.892 -2.524", "H -0.142 -1.222 -1.857"]}, "run_times": ["search by a learned potential (OrbMol-v2) plus a model of solvation (11 atoms): 1,011 s on 16 vCPUs (AMD EPYC).", "convergence of saddles, with the descents to their ends, by B3LYP-D4 in C-PCM water, in PySCF, 2 runs (11 atoms): 140 to 300 s each on 4 vCPUs (AMD EPYC, Intel Xeon).", "relaxation of the lowest candidates by B3LYP-D4 in C-PCM water, in PySCF, 7 runs (2 to 11 atoms): 12 to 289 s each on 4 vCPUs (AMD EPYC, Intel Xeon).", "vibrations by B3LYP-D4 in C-PCM water, in PySCF, 9 runs (2 to 11 atoms): 7 to 269 s each on 4 vCPUs (AMD EPYC, Intel Xeon).", "search by a learned potential (OrbMol-v2) plus a model of solvation, 4 runs (2 to 9 atoms): 11 to 175 s each on 4 vCPUs (AMD EPYC, Intel Xeon).", "def2-TZVPD single points in PySCF, in four functionals in SMD water, and in ωB97M-V also in C-PCM and a vacuum, 9 runs (2 to 11 atoms): 11 to 149 s each on 4 vCPUs (AMD EPYC, Intel Xeon)."]}